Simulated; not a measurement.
{"formula": "Na2TlYBr6", "space_group": "R3", "property": "effective masses", "method": {"name": "r²SCAN+rVV10 without spin–orbit coupling or phonons, as the bare bands' conductivity masses, averaged over each edge's carriers at 300 K", "program": "The DFT code and BoltzTraP2 26.3.1"}, "notes": ["A carrier's mass is the harmonic mean over directions.", "The distance to the next band is the least at one k-point, among the states within 0.1 eV of the edge.", "Spin–orbit coupling on its heavy atoms can change the masses markedly.", "Coordinates of k are in the reciprocal axes of the conventional cell.", "The remaining notes are on the crystal's structure and ground state.", "The gap of a halide in r²SCAN+rVV10 is typically 25 to 35% too narrow, by our tests.", "With spin–orbit coupling a gap in r²SCAN+rVV10 is usually too narrow, so it needn't be nearer the real one than the gap without."], "caution": "Some of these results are doubtful; see the notes after them.", "structure": {"cell": {"a": 7.424, "c": 20.285}, "sites": [["Na", "3a", 0, 0, 0], ["Na", "3a", 0, 0, 0.4826], ["Tl", "3a", 0, 0, 0.1951], ["Y", "3a", 0, 0, 0.6744], ["Br", "9b", 0.0062, 0.3237, 0.7468], ["Br", "9b", 0.0171, 0.6106, 0.2528]], "relaxed_in": "r²SCAN+rVV10", "starting_structure": "a calculated one from the Alexandria database"}, "values": {"electron_mass_mₑ": 3.0, "electron_masses_by_direction_mₑ": {"in the ab plane": 2.8, "along c": 3.5}, "electron_density_of_states_mass_mₑ": 9.0, "effective_density_of_conduction_states_at_300_K_per_cm3": 6.8e+20, "conduction_bottom_at": "near k = (0.38, 0.19, 0.58)", "distance_to_the_next_conduction_band_eV": 0.01, "hole_mass_mₑ": 3.7, "hole_masses_by_direction_mₑ": {"in the ab plane": 2.8, "along c": 12}, "hole_density_of_states_mass_mₑ": 8.2, "effective_density_of_valence_states_at_300_K_per_cm3": 5.9e+20, "valence_top_at": "zone-boundary point k = (0, 0, 1.5)", "distance_to_the_next_valence_band_eV": 0.59}, "ground_state": {"method": "r²SCAN+rVV10", "program": "dft", "energy_above_hull_meV_per_atom": 33, "magnetic_order": "none"}, "notes_on_the_results": {"on_the_method": {"known_error": "We have no test on bands as narrow as its holes', whose masses depend strongly on the functional, and whose real carriers often hop as small polarons."}}, "run_times": {"this_property": ["r²SCAN+rVV10 single point with band energies, 2 runs (10 atoms, 3×3×3 k-mesh): 12 s (bands at 2 k-points) and 16 s (bands at 35 k-points) on 4 vCPUs (Intel Xeon).", "r²SCAN+rVV10 single point with band energies, 4 runs (10 atoms, 3×3×3 k-mesh): from 12 s to 62 s (both of those: bands at 320 k-points) on 16 vCPUs, summing to 1.9 min.", "BoltzTraP2, band interpolation and Boltzmann transport (10 atoms, 4 bands, 541 irreducible k-points): 6 s on 4 vCPUs (Intel Xeon).", "Together these used 32 vCPU-minutes."]}}